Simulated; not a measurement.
{"formula": "Nb3WSe8", "space_group": "Cm", "property": "relaxed structure and formation energy", "method": {"name": "r²SCAN+rVV10", "program": "dft", "known_error": "On layered crystals in our tests, it missed measured formation enthalpies by 0.08 eV per atom and volumes by 1.9% on average. Its competing phases and elements may have used any of our builds. Put on one zero, their energies agreed within 0.13 meV per atom in nine of ten, but about one magnetic run in fifty ended in another state."}, "notes": ["A learned potential took the relaxation's first steps, and DFT finished it. No distortion of lower symmetry was looked for, except any that an order of spins or orbitals brings, so the crystal may be unstable against one.", "The values with spin–orbit coupling rest on a further run, with no atom moved and the spins started along c. All the others leave it out.", "The hull is built from a list of measured and predicted phases of these elements, in the same method. Most of those were relaxed by a learned potential and then loosely by DFT, which in a few left the potential's cell as it was.", "In our tests the cohesive energies of 22 transition metals missed by 0.4 eV per atom on average, and a compound carries its elements' errors in proportion.", "A label such as Nb1 counts that element's sites, in the structure's order.", "The formation energy is relative to bcc Nb, bcc W and trigonal Se.", "r²SCAN+rVV10 can give a metal moments that are too large, or that the real one lacks, and can choose the wrong order."], "caution": "Some of these results are doubtful; see the notes after them.", "structure": {"cell": {"a": 25.885, "b": 3.423, "c": 5.935, "beta": 94.3}, "sites": [["Nb", "2a", 0, 0, 0], ["Nb", "2a", 0.2501, 0, 0.7396], ["Nb", "2a", 0.4998, 0, 0.5026], ["W", "2a", 0.7502, 0, 0.2614], ["Se", "2a", 0.0649, 0, 0.3554], ["Se", "2a", 0.1878, 0, 0.0678], ["Se", "2a", 0.3126, 0, 0.1087], ["Se", "2a", 0.4346, 0, 0.8126], ["Se", "2a", 0.5656, 0, 0.8553], ["Se", "2a", 0.6848, 0, 0.5579], ["Se", "2a", 0.8157, 0, 0.6009], ["Se", "2a", 0.9351, 0, 0.3126]], "relaxed_in": "r²SCAN+rVV10", "before_relaxation": {"source": "a calculated one from the Alexandria database", "space_group": "Cm", "cell": {"a": 27.134, "b": 3.445, "c": 5.959, "beta": 94.38}, "sites": [["Nb", "2a", 0, 0, 0], ["Nb", "2a", 0.2503, 0, 0.7395], ["Nb", "2a", 0.5, 0, 0.4991], ["W", "2a", 0.7503, 0, 0.2565], ["Se", "2a", 0.0628, 0, 0.3549], ["Se", "2a", 0.19, 0, 0.0663], ["Se", "2a", 0.3106, 0, 0.1081], ["Se", "2a", 0.4374, 0, 0.811], ["Se", "2a", 0.5627, 0, 0.8548], ["Se", "2a", 0.6876, 0, 0.556], ["Se", "2a", 0.813, 0, 0.5996], ["Se", "2a", 0.9373, 0, 0.3111]]}}, "values": {"formation_energy_eV_per_atom": -0.898, "energy_above_hull_meV_per_atom": 12, "cohesive_energy_eV_per_atom": 5.09, "band_gap_eV": 0.0, "states_at_fermi_level_per_eV_per_atom": 0.15, "unenhanced_sommerfeld_coefficient_mJ_per_K2_per_mol_of_atoms": 0.36, "density_g_per_cm3": 6.93, "volume_Å3_per_atom": 21.85, "magnetic_order": "antiferromagnetic", "kind_of_order_is_decided_in_this_method": true, "net_moment_μB_per_formula_unit": 0.0, "formation_energy_with_spin_orbit_eV_per_atom": -0.893, "band_gap_with_spin_orbit_eV": 0.0, "states_at_fermi_level_with_spin_orbit_per_eV_per_atom": 0.16, "dimensions_of_bonding": 2, "is_polar": true, "nearest_neighbours_Å": {"W–Se": 2.53, "Nb–Se": 2.58}, "neighbours": {"Nb1 and Nb3": "6 Se at 2.59 to 2.60 Å and 6 Nb at 3.41 to 3.44 Å [NbSe₆ trigonal prism]", "Nb2": "6 Se (2 at 2.58, 2 at 2.59 and 2 at 2.62 Å), 4 W (2 at 3.31 and 2 at 3.54 Å) and 2 Nb at 3.42 Å [NbSe₆ trigonal prism]", "W": "6 Se (2 at 2.53, 2 at 2.56 and 2 at 2.57 Å), 4 Nb (2 at 3.31 and 2 at 3.54 Å) and 2 W at 3.42 Å [WSe₆ trigonal prism]", "Se1, Se4, Se5 and Se8": "3 Nb at 2.59 to 2.60 Å", "Se2 and Se3": "2 W at 2.56 to 2.57 Å and 1 Nb at 2.62 Å", "Se6 and Se7": "1 W at 2.53 Å and 2 Nb at 2.58 to 2.59 Å"}, "lowest_mixture_of_other_formulas": [{"formula": "NbSe2", "space_group": "P6_3/mmc", "share_of_atoms": 0.75, "formation_energy_eV_per_atom": -1.009, "structure_is_from": "the Materials Project"}, {"formula": "WSe2", "space_group": "P6_3/mmc", "share_of_atoms": 0.25, "formation_energy_eV_per_atom": -0.614, "structure_is_from": "the Materials Project"}], "energy_above_that_mixture_meV_per_atom": 12}, "notes_on_the_results": {"notes": ["The states at the Fermi level are averaged over about 0.1 eV. Its bands overlap so little that this average may be what gives it most of them, so they and the Sommerfeld coefficient are only rough.", "Through their 6 Se, Nb1 and Nb3 each share edges with 6 Nb. Through its 6 Se, Nb2 shares edges with 2 Nb and 4 W. Through its 6 Se, W shares edges with 4 Nb and 2 W.", "The strongest bonds, judged by their lengths, form layers, and the shortest contact between those is Se–Se at 3.64 Å.", "Another structure of this formula, one from the Materials Project in space group Cm too, lies 3 meV per atom below the crystal, which counts as a tie, and has nearly the same volume.", "It has no gap, as the valence and conduction bands overlap, by at least 0.14 eV.", "With spin–orbit coupling it has no gap, as the valence and conduction bands overlap by at least 0.15 eV. Without it there is none, as they overlap by at least 0.14 eV. The two overlaps come from different k-points, so a change in them needn't all be the coupling's.", "Its bands, in r²SCAN+rVV10, touch or overlap only slightly, and that functional can close a real gap."]}, "run_times": {"relaxation_and_ground_state": ["The learned potential PET-MAD, first guess at the structure, which DFT may not use (12 atoms): 11 s on 4 vCPUs (AMD EPYC).", "r²SCAN+rVV10 single point, 2 runs (12 atoms): 20 s (120 k-points, light settings) and 39 s (49 k-points, spin-polarised) on 4 vCPUs (Intel Xeon).", "r²SCAN+rVV10 single point, 16 runs (spin-polarised, light settings): from 10 s (12 atoms, 120 k-points) to 11 min (48 atoms, 60 k-points) on 16 vCPUs, summing to 26 min.", "r²SCAN+rVV10 relaxation, 5 runs (spin-polarised): from 56 s (24 atoms, 196 k-points, 2 steps) to 5.5 min (24 atoms, 90 k-points, 6 steps) on 16 vCPUs, summing to 14 min.", "r²SCAN+rVV10 single point with band energies, 2 runs (24 atoms, 196 k-points, spin-polarised): 1.7 min (bands at 39 k-points) and 4.8 min (bands at 130 k-points) on 16 vCPUs.", "r²SCAN+rVV10 single point with density of states (24 atoms, 45 k-points, 360-point k-mesh for the density of states, spin-polarised): 3.6 min on 16 vCPUs (Intel Xeon).", "r²SCAN+rVV10+SOC single point with density of states (24 atoms, 45 k-points, 360-point k-mesh for the density of states): 4.7 min on 16 vCPUs (Intel Xeon).", "r²SCAN+rVV10+SOC single point with band energies (24 atoms, 45 k-points, bands at 12 k-points): 61 s on 16 vCPUs (AMD EPYC).", "Together these used 15 vCPU-hours."]}}